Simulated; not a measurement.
{"title": "A matched pair for the selective deposition of HfO₂: Hf(NEtMe)₄, with no inhibitor, on oxidised TiN and on SiO₂", "precursor": "Hf(NEtMe)₄ [tetrakis(ethylmethylamido)hafnium]", "series": ["Selective deposition: Hf(NEtMe)₄ [tetrakis(ethylmethylamido)hafnium], with no inhibitor, on two surfaces. The first is each member in turn, and the second is amorphous SiO₂ with 4.1 OH per nm²", "Selective deposition: each precursor, with no inhibitor, on two surfaces. The first is TiN(111), with a full layer of O in the places of the next N, and H on one O in three, and the second is amorphous SiO₂ with 4.1 OH per nm²"], "method": "Plane-wave PAW DFT, on periodic slabs. Learned potentials quenched any glass and proposed the poses and paths, and r²SCAN+rVV10 refined the lowest, so it gives the structures, bond lengths and charges. The other functionals' energies are single points on those structures, with hybrids only where the slab has a gap. A lower pose or path may exist, and only a few sorts of first reaction were searched.", "known_errors": "Such calculations failed our test of whether they predict a measured selectivity. A kinetic rule, which we fixed beforehand, turned their energies into a call of growth on one surface, on the other, or with no selectivity. It was right for 22 of 50 published cases (44%), where always saying “no selectivity” is right for 25. Of the 25 selective cases it got 6 and had 3 backwards, and it called 9 of the other 25 selective. Where all the functionals agreed it was right for 19 of 38. On 24 further cases it got 11, as does that same guess. This tests the slabs, the energies and that rule together, and says nothing of any one energy's accuracy. The simpler comparisons of rates that are given here weren't tested themselves, and neither they nor the methods' agreement should be read as a forecast of whether or where a film grows. Each surface is one small, ideal patch, which is taken to stay as it is. A rate is that of the most reactive site that was found, however scarce, so a face with few such sites can seem as reactive as one with many. Steps, grain boundaries, dirt, later reactions, the precursor's decomposition in the gas and the growth of nuclei are left out, so a ratio of first steps' rates isn't a film's selectivity. This method's transition states missed our check against measurements: r²SCAN+rVV10 put 18 of 19, mostly of small molecules on silicon and metals, lower against the gas than experiments do, and was off by 0.38 eV on average (76% of their mean size, or 3.7 decades in a rate at 250 °C), and rev-vdW-DF2 by 0.30 eV (59%). A second check judged r²SCAN+rVV10's mean errors by pass marks that we fixed beforehand. Its measurements are mostly of small molecules, and its desorptions mostly of weakly bound ones, near 200 K. The 55 free-energy barriers to desorption from metals were 22% off, mostly too high, which passes, but is no better than guessing one value for all (rev-vdW-DF2 was 30% off, mostly too low, and misses). Without Au and Ag r²SCAN+rVV10's error is 32%, which would miss. The 31 on bare oxides and graphite were 18% off, which passes (rev-vdW-DF2 was 29% off, and misses). The 20 prefactors of desorption were 1.5 decades off, mostly too high, which only just passes, but is no better than guessing one value for all. The 16 free-energy barriers to a first reaction on metals were 26% off, mostly too low, which misses (rev-vdW-DF2 was 26% off, mostly too low, and misses). The 14 free-energy barriers to a layer's decomposition on metals were 51% off, mostly too high, which misses, and is no better than guessing one value for all (rev-vdW-DF2 was 50% off, and misses). The worst was four times too high, in a perfect layer that left its fragments no free site, and 3 more layers gave no value. The 10 chances that a precursor reacts at a collision were 4.2 decades off, too high in 8, which misses, and is no better than guessing one value for all (rev-vdW-DF2 was 4.0 decades off, too high in 8, and misses). About half of those references are our estimates from the dose that saturates a face, whereas the calculation is for its best site. The 12 chances that H₂ or CH₄ reacts at a collision with a metal were 1.6 decades off, too high in 12, which passes (rev-vdW-DF2 was 1.0 decades off, too high in 10, and passes). The 43 full layers' densities were 27% off, which misses. On metals the outcome was right for 42 of 43 molecules that react on heating, and 18 of 27 that leave whole, which misses. Another 5 of its slowest cases hadn't ended. No rate was checked for a precursor of Mo, Ru or Hf, on a native oxide, or for any precursor on a layer. Our oxidised TiN ends in a closed, ordered layer, in which each O is bonded to three Ti, with no terminal OH or open Ti. In r²SCAN+rVV10 at 250 °C, eight inhibitors reacted 3 to 26 decades more slowly on it than on our amorphous TiO₂, so a real, disordered oxide on TiN may be far more reactive. The SiO₂ slab isn't in its lowest form. The values here count from the slab as it was prepared, unless they say otherwise.", "definitions": "Energies are electronic ones, in eV, with no zero-point term. A binding energy, a top and a reaction energy count from the surface and the molecule apart, and are negative where they lie lower. A reaction's top is its highest saddle, or what stands in for one, and its products may lie higher still. Its barrier is that top above the whole molecule's bound state, as it's given. No barrier was searched between that state and the gas or a path's start, so the desorption barrier is taken as the binding's size. A reaction's values are those of the site where its path was followed, and its product may lie lower at another. A table of the fastest reaction's rates takes each method's own fastest at each temperature. A star marks what is bound to the surface, and ·H a molecule or ligand that has taken up a hydrogen.", "rates": {"about": "Rates are by transition-state theory, from each named method's energies on r²SCAN+rVV10's structures, with a value for each temperature. The spread is the range of the methods' logarithms. rev-vdW-DF2 and optB88-vdW are close kin, so their agreement shows little. Gases are ideal, with their translation, rigid rotation, symmetry number and spin. Calculated vibrations are r²SCAN+rVV10's harmonic ones, of the whole molecule and of the surface's light atoms that it engages. A small imaginary one counts as real, and any under 50 cm⁻¹ is raised to that. Every site is taken to cover 0.2 nm², to match the calculated one, to ignore its neighbours and to trap each molecule that strikes it while it's empty. Desorption follows from that by detailed balance. “At once” marks a constant over kT/h, about 10¹³ s⁻¹, where this theory fails and no spread is given. A reaction's rate is how fast an unreacted site is converted for good, if that were its only reaction. A product can fall back until its by-product leaves, or until a further step uses it up, which is assumed to take a second. Only the time that a site spends unreacted is counted, so a rate can exceed that step's. A reaction with no barrier, whose product lies below the bound molecule, is taken straight from the gas, with no wait as that molecule, so its rate is an upper limit. The rate includes the wait for a molecule, so it can't exceed the collisions, and methods that all reach that limit may still differ on the barrier. Tunnelling, other conformers and a weakly bound molecule's free gliding are left out, so the spread isn't the whole error. These are single steps on an ideal face, and not rates of growth.", "celsius": [150, 250, 350], "pressures_Pa": {"precursor": 10}}, "surfaces": {"oxidised TiN": {"is": "TiN(111), with a full layer of O in the places of the next N, and H on one O in three", "note": "The full, ordered layer is an idealised ending.", "work_function_eV": {"r²SCAN+rVV10": 3.53}}, "SiO₂": {"is": "amorphous SiO₂ with 4.1 OH per nm²", "note": "This is one patch of 1.5 nm² of one glass, whose sites differ from each other and from other patches'. It has strained small rings, and hollows about 5 Å deep.", "slab's_band_edges_from_the_vacuum_eV": {"r²SCAN+rVV10": {"highest_filled": -8.15, "lowest_empty": -1.93}, "HSE06-D3(BJ)": {"highest_filled": -9.09, "lowest_empty": -1.75}}}}, "precursor_on_the_clean_surfaces": {"oxidised TiN": {"cell": "1.62 nm², 196 atoms before the gas, 3×3 k-points and 540 eV", "whole_molecule": {"held_by": "1 hydrogen bond between its N and the face's H", "shortest_distances_Å": {"its N to the face's H": 1.81}, "its_most_stretched_bond": "Hf–N, by 3%", "bader_charge_of_the_bound_molecule_e": 0.1, "binding_energy_eV": {"r²SCAN+rVV10": -1.27, "rev-vdW-DF2": -1.06, "optB88-vdW": -1.43, "spread": "0.37 eV (29%)"}, "vibrations": "calculated", "desorption": {"log10_prefactor_per_second_at_250_C": 20.9, "log10_rate_constant_per_second": {"r²SCAN+rVV10": [7.0, 9.7, 11.5], "rev-vdW-DF2": [9.5, 11.7, "at once"], "optB88-vdW": [5.1, 8.1, 10.2], "spread": [4.4, 3.6, null]}}}, "fastest_reaction_by_r²SCAN+rVV10_at_250_C": {"equation": "O–H* + Hf(NEtMe)₄ → O–Hf(NEtMe)₃* + HNEtMe, with further changes of bonds", "doubts": ["Some of these results are doubtful; see the notes after them."], "sort": "exchange of its NEtMe with the face's O–H", "reaction_energy_with_the_by_product_in_the_gas_eV": {"r²SCAN+rVV10": -3.89, "rev-vdW-DF2": -3.58, "optB88-vdW": -3.9, "spread": "0.32 eV (8%)"}, "the_same_with_the_product_settled_to_a_lower_form_which_the_rates_do_not_use_eV": {"r²SCAN+rVV10": -4.04, "rev-vdW-DF2": -3.74, "optB88-vdW": -4.06, "spread": "0.32 eV (8%)"}, "desorption_barrier_of_the_by_product_eV": "The products lie under 0.1 eV higher apart than where the path ended, which may be a strained state.", "vibrations": "calculated", "notes_on_the_results": {"doubts": ["No barrier was found on the path to its product, so its rate is an upper limit.", "Bonds other than its own changed too, and the energies include that."]}}, "log10_rate_of_the_fastest_reaction_per_site_per_second": {"r²SCAN+rVV10": [4.1, 4.1, 4.0], "rev-vdW-DF2": [4.1, 4.1, 4.0], "optB88-vdW": [4.1, 4.1, 4.0], "spread": [0.0, 0.0, 0.0]}}, "SiO₂": {"cell": "1.45 nm², 101 atoms before the gas, 1×1 k-points and 540 eV", "whole_molecule": {"held_by": "1 bond between its N and the face's Si, 1 bond between its Hf and the face's O and 1 hydrogen bond between its N and the face's H", "shortest_distances_Å": {"its N to the face's Si": 1.88, "its Hf to the face's O": 2.26, "its N to the face's H": 1.71}, "its_most_stretched_bond": "Hf–N, by 10%", "bader_charge_of_the_bound_molecule_e": 0.15, "binding_energy_eV": {"r²SCAN+rVV10": -1.71, "rev-vdW-DF2": -1.52, "optB88-vdW": -1.96, "HSE06-D3(BJ)": -1.72, "ωB97M-V": -1.78, "spread": "0.44 eV (26%)"}, "vibrations": "calculated", "desorption": {"log10_prefactor_per_second_at_250_C": 22.7, "log10_rate_constant_per_second": {"r²SCAN+rVV10": [4.2, 7.7, 10.1], "rev-vdW-DF2": [6.4, 9.5, 11.6], "optB88-vdW": [1.2, 5.3, 8.1], "HSE06-D3(BJ)": [4.0, 7.6, 10.0], "ωB97M-V": [3.2, 7.0, 9.5], "spread": [5.2, 4.2, 3.5]}}}, "fastest_reaction_by_r²SCAN+rVV10_at_250_C": {"equation": "O–H* + Hf(NEtMe)₄ → O–Hf(NEtMe)₃* + HNEtMe, with further changes of bonds", "doubts": ["Some of these results are doubtful; see the notes after them."], "sort": "exchange of its NEtMe with the face's O–H", "reaction_energy_with_the_by_product_in_the_gas_eV": {"r²SCAN+rVV10": -2.05, "rev-vdW-DF2": -2.0, "optB88-vdW": -2.23, "HSE06-D3(BJ)": -2.17, "ωB97M-V": -2.01, "spread": "0.23 eV (11%)"}, "desorption_barrier_of_the_by_product_eV": {"r²SCAN+rVV10": 1.4, "rev-vdW-DF2": 1.27, "optB88-vdW": 1.49, "HSE06-D3(BJ)": 1.35, "ωB97M-V": 1.51, "spread": "0.24 eV (17%)"}, "vibrations": "calculated", "notes_on_the_results": {"doubts": ["No barrier was found on the path to its product, so its rate is an upper limit.", "Bonds other than its own changed too, and the energies include that."]}}, "log10_rate_of_the_fastest_reaction_per_site_per_second": {"r²SCAN+rVV10": [4.1, 4.1, 4.0], "rev-vdW-DF2": [4.1, 4.1, 4.0], "optB88-vdW": [4.1, 4.1, 4.0], "HSE06-D3(BJ)": [4.1, 4.1, 4.0], "ωB97M-V": [4.1, 4.1, 4.0], "spread": [0.0, 0.0, 0.0]}}}, "comparison": {"about": "These are calculated steps on ideal slabs, and no forecast of whether or where a film grows, even where the methods agree. A rule that we built on such steps called 22 of 50 published cases of selective deposition rightly (44%), where always saying “no selectivity” gets 25. What follows comes from the same states as the rates above. The precursor's uptake is how often an empty site gains it for at least a second. Where the bound molecule stays that long, every collision is assumed to count, less any that a calculated saddle before that state turns back. Otherwise it's the collisions times the chance of its likeliest reaction that leaves its central atom there. It has a range where a product can fall back or carry that atom off, or where the whole molecule, if it ignored its neighbours, would fill most sites but leaves within a second, as the further step that uses that state up takes a second or no time. Where r²SCAN+rVV10 has a by-product leave within that second, its calculated exit is the further step, and gives no range.", "log10_of_the_precursor's_uptake_on_oxidised TiN_over_that_on_SiO₂": {"r²SCAN+rVV10": [0.0, 0.0, 0.0], "rev-vdW-DF2": [0.0, 0.0, 0.0], "optB88-vdW": [0.0, 0.0, 0.0], "spread": [0.0, 0.0, 0.0]}, "at_250_C": "By r²SCAN+rVV10, on oxidised TiN the precursor is taken up by reacting (O–H* + Hf(NEtMe)₄ → O–Hf(NEtMe)₃* + HNEtMe, with further changes of bonds), at about 10^4 s⁻¹. On oxidised TiN DFT didn't search for a barrier on the way to that path's start, so the rate may be too high. On SiO₂ the precursor is taken up by reacting (O–H* + Hf(NEtMe)₄ → O–Hf(NEtMe)₃* + HNEtMe, with further changes of bonds), at about 10^4 s⁻¹. On SiO₂ DFT didn't search for a barrier on the way to that path's start, so the rate may be too high. Its calculated uptake is within tenfold on the two by all 3 methods. It's over 1 s⁻¹ on both by all 3 methods."}, "run_times": {"about": "Measured hours of all the calculations that this pair draws on, most of which other records share. A card is a GPU.", "programs": ["dft", "dft", "PET-MAD-S 1.6.0", "dft-python", "simple-dftd3 1.7"], "r²SCAN+rVV10": {"core_hours": 2000.27}, "rev-vdW-DF2": {"core_hours": 117.53}, "optB88-vdW": {"core_hours": 114.82}, "HSE06-D3(BJ)": {"core_hours": 1.03, "card_hours": 0.02}, "ωB97M-V": {"core_hours": 5.09, "card_hours": 0.04}, "searches, and other runs": {"core_hours": 438.54, "card_hours": 0.06}}}